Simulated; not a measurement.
{"material": "amorphous La₀.₉Si₀.₁O₁.₅₅ on Si", "family": "amorphous insulators on silicon, germanium and other cubic channels", "design": {"channel": "Si", "host": "La", "guest": "Si", "share": 0.1, "nitrogen": 0}, "what": "one periodic stack of amorphous La₀.₉Si₀.₁O₁.₅₅ and Si(001), with two interfaces", "formula": "La36O78Si92", "method": "A stack is periodic, with two abrupt interfaces on Si(001), and has no native oxide, interlayer, hydrogen or fixed charge. The insulator has just enough extra anions to take the electrons of the faces' cut bonds. The insulator was melted and quenched between the faces by the learned potential PET-MAD, with every mass set to 25 u, under restraints that keep the channel whole, its back bonds free of anions, the anions apart and the film unpolarised. Then r²SCAN relaxed it for up to about eight steps at one k-point, with the channel's inner planes held, and lined up the two sides by the potentials at their atoms. The insulator's edges are medians over 6 cells of the glass alone, which PET-MAD quenched and r²SCAN relaxed. They are from PBE0 with 1/ε∞ of exact exchange, in one snapshot of PET-MAD's zero-point and 300 K vibrations. The channel's edges are HSE06's at r²SCAN's lattice, with the valence edge raised as spin–orbit coupling raises r²SCAN's. The code is our DFT code, but for the channel's lattice and spin–orbit shift and the glass's ε∞, which are VASP's.", "check_against_measurements": {"summary": "This method failed its check, against internal photoemission from one group on 12 channels and photoemission from seven groups on silicon. Between channels, a change in the insulator's conduction edge over the channel's valence edge was 0.68 eV off (root mean square), where 0.5 was allowed and predicting no change gives 0.70. A change of insulator was 0.69 eV off for electrons, against 0.64, and 0.87 for holes, against 0.92. Without silica, both were about twice as far off as predicting no change. Against internal photoemission, the conduction edges of insulators other than silica lay 0.5 eV too low on silicon, on average, and 0.5 eV too high on germanium. Barriers for holes were 0.7 eV too high on average, and Al₂O₃'s and HfO₂'s on silicon 0.9 to 2.3 eV too high. Nine of the alloy channels weren't compared, SiGe among them. The channel's gap, which the barrier for electrons subtracts, is unchecked, as are the density, the permittivity and the bonds.", "properties": {}}, "caveats": ["The potential feels no long-range field, and it sets where the ions near the interface end up, and so the interface's dipole. Melting eight pairs again in r²SCAN moved their mean barriers by up to 0.7 eV, and the standard errors leave that out.", "A stack has a gap if r²SCAN gives it over 0.3 eV at its one k-point. The others are averaged in, and the mean is unsound if they are the majority.", "By our own rule, a cell is partly crystallised if its cations' strongest Bragg peak is over half a perfect crystal's. Glassy ones have 0.15 to 0.4 of it, and some lie between.", "The hybrid's gaps of these glasses can miss those of real films by about 2 eV either way. Silica's is 9.9 eV against a measured 8.9 (Afanas'ev and Stesmans, 2000)."], "against_photoemission": "This very pair wasn't compared. In the check's AlLaO₃ on Si, the insulator's conduction edge over the channel's valence edge is within 0.1 eV of one group's measured value, and the barrier for holes is 0.36 eV above what follows from that group's gap of the insulator. In the check's LaLuO₃ on Si, the insulator's conduction edge over the channel's valence edge is 0.12 eV below one group's measured value, and the barrier for holes is 0.21 eV above what follows from that group's gap of the insulator. In the check's LaScO₃ on Si, the insulator's conduction edge over the channel's valence edge is 0.18 eV below one group's measured value, and the barrier for holes is within 0.1 eV of what follows from that group's gap of the insulator. This design may miss by another amount.", "this_stack": {"electron_barrier_ev": 1.77, "hole_barrier_ev": 2.555, "r2scan_gap_at_one_k_point_ev": 1.191}, "mean_of_all_stacks": {"electron_barrier_ev": 1.986, "hole_barrier_ev": 2.338, "percent_with_a_gap": 100.0}, "partly_crystallised": false, "strongest_bragg_peak_of_the_cations": 0.272, "mean_atom_of_the_channel_faces": {"bonds_to_insulator_anions": 2.0, "bonds_to_insulator_cations": 0.0, "bonds_along_the_face": 0.0, "share_with_under_four_bonds": 0.0}, "largest_force_left_ev_angstrom": 0.299, "quench_ps": 13.8, "structure_from_learned_potential": {"lattice_angstrom": [[10.88, 0.0, 0.0], [0.0, 10.88, 0.0], [0.0, 0.0, 31.972]], "sites_fractional": [["Si", 0.0091, 0.033, 0.4295], ["Si", 0.2373, 0.2296, 0.4279], ["Si", 0.0267, 0.5005, 0.4217], ["Si", 0.2239, 0.7326, 0.4295], ["Si", 0.5285, 0.0053, 0.4239], ["Si", 0.7173, 0.2349, 0.4279], ["Si", 0.5093, 0.5401, 0.4294], ["Si", 0.7414, 0.7269, 0.428], ["Si", 0.1394, 0.3685, 0.3803], ["Si", 0.3786, 0.118, 0.3857], ["Si", 0.1157, 0.8796, 0.3884], ["Si", 0.3736, 0.6399, 0.3842], ["Si", 0.6113, 0.3817, 0.3871], ["Si", 0.8722, 0.1377, 0.3851], ["Si", 0.6395, 0.8701, 0.3824], ["Si", 0.8752, 0.6136, 0.3848], ["Si", 0.0008, 0.2524, 0.3402], ["Si", 0.2478, 0.9965, 0.3428], ["Si", 0.9971, 0.7497, 0.3428], ["Si", 0.2578, 0.5044, 0.3403], ["Si", 0.4959, 0.2508, 0.342], ["Si", 0.7566, 0.0037, 0.3409], ["Si", 0.503, 0.7552, 0.3404], ["Si", 0.7461, 0.4947, 0.3419], ["Si", 0.125, 0.125, 0.2977], ["Si", 0.375, 0.375, 0.2977], ["Si", 0.125, 0.625, 0.2977], ["Si", 0.375, 0.875, 0.2977], ["Si", 0.625, 0.125, 0.2977], ["Si", 0.875, 0.375, 0.2977], ["Si", 0.625, 0.625, 0.2977], ["Si", 0.875, 0.875, 0.2977], ["Si", 0.0, 0.0, 0.2552], ["Si", 0.25, 0.25, 0.2552], ["Si", 0.0, 0.5, 0.2552], ["Si", 0.25, 0.75, 0.2552], ["Si", 0.5, 0.0, 0.2552], ["Si", 0.75, 0.25, 0.2552], ["Si", 0.5, 0.5, 0.2552], ["Si", 0.75, 0.75, 0.2552], ["Si", 0.125, 0.375, 0.2127], ["Si", 0.375, 0.125, 0.2127], ["Si", 0.125, 0.875, 0.2127], ["Si", 0.375, 0.625, 0.2127], ["Si", 0.625, 0.375, 0.2127], ["Si", 0.875, 0.125, 0.2127], ["Si", 0.625, 0.875, 0.2127], ["Si", 0.875, 0.625, 0.2127], ["Si", 0.0, 0.25, 0.1701], ["Si", 0.25, 0.0, 0.1701], ["Si", 0.0, 0.75, 0.1701], ["Si", 0.25, 0.5, 0.1701], ["Si", 0.5, 0.25, 0.1701], ["Si", 0.75, 0.0, 0.1701], ["Si", 0.5, 0.75, 0.1701], ["Si", 0.75, 0.5, 0.1701], ["Si", 0.125, 0.125, 0.1276], ["Si", 0.375, 0.375, 0.1276], ["Si", 0.125, 0.625, 0.1276], ["Si", 0.375, 0.875, 0.1276], ["Si", 0.625, 0.125, 0.1276], ["Si", 0.875, 0.375, 0.1276], ["Si", 0.625, 0.625, 0.1276], ["Si", 0.875, 0.875, 0.1276], ["Si", 0.0034, 0.9984, 0.0861], ["Si", 0.2485, 0.2497, 0.0835], ["Si", 0.0018, 0.5001, 0.083], ["Si", 0.2544, 0.7434, 0.0845], ["Si", 0.4985, 0.0034, 0.0841], ["Si", 0.7492, 0.2479, 0.0867], ["Si", 0.5038, 0.4983, 0.0843], ["Si", 0.7477, 0.7486, 0.0844], ["Si", 0.13, 0.3766, 0.0387], ["Si", 0.3689, 0.1219, 0.0395], ["Si", 0.1237, 0.8673, 0.0442], ["Si", 0.3845, 0.6232, 0.0399], ["Si", 0.6232, 0.3628, 0.0428], ["Si", 0.8767, 0.126, 0.046], ["Si", 0.6266, 0.8799, 0.0422], ["Si", 0.8648, 0.617, 0.0406], ["Si", 0.9802, 0.2613, 0.0017], ["Si", 0.2607, 0.9718, 0.9999], ["Si", 0.9736, 0.7664, 0.0035], ["Si", 0.2812, 0.4801, 0.9963], ["Si", 0.4844, 0.2578, 0.9974], ["Si", 0.7722, 0.9892, 0.0023], ["Si", 0.4897, 0.7749, 0.9985], ["Si", 0.7607, 0.4646, 0.9986], ["O", 0.2561, 0.7557, 0.4789], ["O", 0.1296, 0.7425, 0.7355], ["La", 0.9909, 0.6057, 0.609], ["O", 0.9033, 0.2221, 0.5448], ["La", 0.8961, 0.3078, 0.906], ["O", 0.2863, 0.4911, 0.7657], ["O", 0.8962, 0.5776, 0.7465], ["La", 0.256, 0.3295, 0.6163], ["O", 0.7411, 0.2824, 0.4757], ["O", 0.713, 0.1042, 0.634], ["La", 0.7197, 0.6758, 0.9092], ["O", 0.3784, 0.9192, 0.5949], ["O", 0.7717, 0.2352, 0.7898], ["O", 0.5125, 0.6648, 0.5793], ["La", 0.907, 0.813, 0.724], ["O", 0.9436, 0.0388, 0.7339], ["O", 0.0249, 0.601, 0.5306], ["O", 0.4757, 0.3202, 0.5833], ["O", 0.0129, 0.1925, 0.958], ["La", 0.1499, 0.9771, 0.6077], ["La", 0.3561, 0.9251, 0.5212], ["O", 0.0811, 0.611, 0.8296], ["O", 0.6288, 0.1128, 0.4402], ["Si", 0.6571, 0.2849, 0.8192], ["La", 0.7261, 0.4458, 0.7284], ["O", 0.3594, 0.4196, 0.8574], ["La", 0.3494, 0.8509, 0.9079], ["O", 0.9172, 0.8846, 0.8117], ["O", 0.5434, 0.296, 0.7161], ["La", 0.5004, 0.1062, 0.6025], ["O", 0.902, 0.5313, 0.8948], ["O", 0.0131, 0.7326, 0.9563], ["O", 0.1806, 0.0804, 0.8128], ["O", 0.0867, 0.1705, 0.6443], ["La", 0.0926, 0.5088, 0.7245], ["O", 0.5359, 0.6307, 0.7534], ["O", 0.1299, 0.8307, 0.8867], ["La", 0.0972, 0.6136, 0.9041], ["O", 0.0142, 0.3276, 0.8453], ["O", 0.8218, 0.7097, 0.569], ["La", 0.7827, 0.8793, 0.6166], ["O", 0.3887, 0.3745, 0.9837], ["O", 0.6919, 0.4991, 0.9554], ["O", 0.3148, 0.8849, 0.7557], ["La", 0.514, 0.3235, 0.5105], ["O", 0.8009, 0.7734, 0.4719], ["La", 0.8986, 0.5136, 0.8199], ["O", 0.5583, 0.5859, 0.881], ["O", 0.2773, 0.2812, 0.474], ["La", 0.3427, 0.7117, 0.6175], ["O", 0.8804, 0.884, 0.9913], ["La", 0.8871, 0.2414, 0.6228], ["Si", 0.7781, 0.8371, 0.8253], ["La", 0.7357, 0.1131, 0.7139], ["O", 0.7241, 0.8905, 0.6948], ["O", 0.5556, 0.1294, 0.5336], ["O", 0.2654, 0.1436, 0.5748], ["La", 0.6493, 0.7112, 0.5264], ["O", 0.7347, 0.8882, 0.8717], ["O", 0.2432, 0.5366, 0.9515], ["La", 0.1353, 0.1338, 0.7131], ["O", 0.8421, 0.4358, 0.5985], ["O", 0.6961, 0.2987, 0.8702], ["O", 0.1584, 0.9665, 0.5278], ["La", 0.6005, 0.4843, 0.6074], ["O", 0.5371, 0.7515, 0.9512], ["O", 0.436, 0.5014, 0.4714], ["O", 0.5385, 0.2188, 0.9519], ["O", 0.3365, 0.1989, 0.753], ["La", 0.4498, 0.5859, 0.818], ["O", 0.6245, 0.5394, 0.6772], ["La", 0.9605, 0.1238, 0.8094], ["O", 0.625, 0.634, 0.4442], ["Si", 0.4413, 0.1857, 0.716], ["O", 0.9466, 0.004, 0.4747], ["O", 0.3834, 0.5042, 0.6379], ["O", 0.4818, 0.9335, 0.4647], ["O", 0.6653, 0.9126, 0.5549], ["O", 0.9308, 0.7588, 0.6568], ["La", 0.6396, 0.0778, 0.8943], ["O", 0.5154, 0.0571, 0.7272], ["La", 0.5506, 0.8257, 0.7301], ["O", 0.1918, 0.9239, 0.6832], ["La", 0.7579, 0.0686, 0.5172], ["O", 0.8762, 0.3681, 0.9855], ["O", 0.6544, 0.4771, 0.5329], ["La", 0.2206, 0.3275, 0.8099], ["O", 0.0788, 0.309, 0.7541], ["La", 0.1459, 0.8098, 0.8133], ["O", 0.3726, 0.8713, 0.9894], ["O", 0.1564, 0.3804, 0.5544], ["La", 0.4962, 0.4098, 0.911], ["La", 0.4258, 0.5019, 0.7078], ["O", 0.1238, 0.6148, 0.4356], ["O", 0.3447, 0.775, 0.8393], ["La", 0.1129, 0.1814, 0.5216], ["La", 0.0027, 0.975, 0.9259], ["O", 0.8234, 0.2929, 0.6914], ["O", 0.2072, 0.994, 0.9532], ["O", 0.5509, 0.1798, 0.8228], ["O", 0.3676, 0.1849, 0.6713], ["Si", 0.2446, 0.8216, 0.7156], ["O", 0.3491, 0.7334, 0.6935], ["O", 0.7459, 0.0403, 0.956], ["O", 0.9411, 0.963, 0.5773], ["O", 0.6823, 0.8733, 0.7876], ["O", 0.1111, 0.4741, 0.6558], ["La", 0.8611, 0.4282, 0.5233], ["La", 0.3941, 0.0351, 0.8056], ["O", 0.1534, 0.7539, 0.5885], ["O", 0.7802, 0.6883, 0.8337], ["O", 0.9027, 0.1043, 0.8797], ["O", 0.4458, 0.0043, 0.8781], ["La", 0.1981, 0.5186, 0.5035], ["La", 0.9959, 0.8151, 0.5222], ["O", 0.0115, 0.4276, 0.466], ["O", 0.6253, 0.4213, 0.8017], ["O", 0.1245, 0.1306, 0.442]]}, "structure_after_r2scan": {"lattice_angstrom": [[10.88, 0.0, 0.0], [0.0, 10.88, 0.0], [0.0, 0.0, 31.972]], "sites_fractional": [["Si", 0.016, 0.037, 0.4277], ["Si", 0.2391, 0.2369, 0.4252], ["Si", 0.0287, 0.5021, 0.4196], ["Si", 0.222, 0.736, 0.4262], ["Si", 0.5294, 0.0103, 0.4236], ["Si", 0.721, 0.2372, 0.4263], ["Si", 0.5095, 0.5419, 0.4275], ["Si", 0.7392, 0.7321, 0.4261], ["Si", 0.1384, 0.371, 0.378], ["Si", 0.38, 0.1218, 0.385], ["Si", 0.1163, 0.8835, 0.3862], ["Si", 0.3746, 0.6418, 0.3828], ["Si", 0.6133, 0.383, 0.3862], ["Si", 0.8735, 0.1377, 0.3844], ["Si", 0.6375, 0.874, 0.3815], ["Si", 0.8744, 0.6166, 0.3845], ["Si", 0.001, 0.2517, 0.3393], ["Si", 0.2501, 0.9993, 0.3418], ["Si", 0.9977, 0.75, 0.342], ["Si", 0.2588, 0.5063, 0.3393], ["Si", 0.4979, 0.2519, 0.3413], ["Si", 0.757, 0.0045, 0.3402], ["Si", 0.5041, 0.7565, 0.3395], ["Si", 0.7471, 0.4965, 0.3413], ["Si", 0.125, 0.125, 0.2977], ["Si", 0.375, 0.375, 0.2977], ["Si", 0.125, 0.625, 0.2977], ["Si", 0.375, 0.875, 0.2977], ["Si", 0.625, 0.125, 0.2977], ["Si", 0.875, 0.375, 0.2977], ["Si", 0.625, 0.625, 0.2977], ["Si", 0.875, 0.875, 0.2977], ["Si", 0.0, 0.0, 0.2552], ["Si", 0.25, 0.25, 0.2552], ["Si", 0.0, 0.5, 0.2552], ["Si", 0.25, 0.75, 0.2552], ["Si", 0.5, 0.0, 0.2552], ["Si", 0.75, 0.25, 0.2552], ["Si", 0.5, 0.5, 0.2552], ["Si", 0.75, 0.75, 0.2552], ["Si", 0.125, 0.375, 0.2127], ["Si", 0.375, 0.125, 0.2127], ["Si", 0.125, 0.875, 0.2127], ["Si", 0.375, 0.625, 0.2127], ["Si", 0.625, 0.375, 0.2127], ["Si", 0.875, 0.125, 0.2127], ["Si", 0.625, 0.875, 0.2127], ["Si", 0.875, 0.625, 0.2127], ["Si", 0.0, 0.25, 0.1701], ["Si", 0.25, 0.0, 0.1701], ["Si", 0.0, 0.75, 0.1701], ["Si", 0.25, 0.5, 0.1701], ["Si", 0.5, 0.25, 0.1701], ["Si", 0.75, 0.0, 0.1701], ["Si", 0.5, 0.75, 0.1701], ["Si", 0.75, 0.5, 0.1701], ["Si", 0.125, 0.125, 0.1276], ["Si", 0.375, 0.375, 0.1276], ["Si", 0.125, 0.625, 0.1276], ["Si", 0.375, 0.875, 0.1276], ["Si", 0.625, 0.125, 0.1276], ["Si", 0.875, 0.375, 0.1276], ["Si", 0.625, 0.625, 0.1276], ["Si", 0.875, 0.875, 0.1276], ["Si", 0.0027, 0.9985, 0.0855], ["Si", 0.2507, 0.2486, 0.0832], ["Si", 0.0013, 0.5009, 0.0838], ["Si", 0.2506, 0.7476, 0.0844], ["Si", 0.5006, 0.0004, 0.084], ["Si", 0.7489, 0.2481, 0.0867], ["Si", 0.5038, 0.4978, 0.0849], ["Si", 0.7488, 0.7477, 0.0845], ["Si", 0.1253, 0.3755, 0.0401], ["Si", 0.3754, 0.1216, 0.0391], ["Si", 0.1225, 0.8709, 0.0416], ["Si", 0.3803, 0.6237, 0.0424], ["Si", 0.6248, 0.3651, 0.0427], ["Si", 0.8724, 0.1229, 0.0456], ["Si", 0.6259, 0.8741, 0.0415], ["Si", 0.8677, 0.6185, 0.0406], ["Si", 0.9781, 0.2596, 0.0031], ["Si", 0.2691, 0.9732, 0.9991], ["Si", 0.9699, 0.7688, 0.0011], ["Si", 0.2762, 0.4821, 0.0], ["Si", 0.4864, 0.2629, 0.9966], ["Si", 0.7659, 0.9882, 0.0011], ["Si", 0.4865, 0.765, 0.9989], ["Si", 0.7644, 0.466, 0.9991], ["O", 0.2446, 0.76, 0.4762], ["O", 0.1444, 0.7683, 0.7355], ["La", 0.9954, 0.6149, 0.608], ["O", 0.9238, 0.2246, 0.5416], ["La", 0.9185, 0.3091, 0.9049], ["O", 0.3084, 0.5154, 0.764], ["O", 0.9162, 0.5954, 0.7461], ["La", 0.2794, 0.3479, 0.6146], ["O", 0.751, 0.2866, 0.4732], ["O", 0.725, 0.1078, 0.6315], ["La", 0.7433, 0.6795, 0.9103], ["O", 0.3861, 0.9303, 0.599], ["O", 0.7812, 0.2264, 0.7823], ["O", 0.454, 0.7024, 0.5534], ["La", 0.916, 0.8263, 0.7251], ["O", 0.9568, 0.0511, 0.7327], ["O", 0.022, 0.6106, 0.5301], ["O", 0.4965, 0.3333, 0.5819], ["O", 0.0199, 0.1919, 0.9603], ["La", 0.1726, 0.9935, 0.6088], ["La", 0.3772, 0.8916, 0.5236], ["O", 0.1008, 0.6052, 0.8282], ["O", 0.6306, 0.1175, 0.4384], ["Si", 0.6828, 0.2886, 0.8152], ["La", 0.7534, 0.4528, 0.7247], ["O", 0.3639, 0.4473, 0.8612], ["La", 0.3664, 0.8558, 0.9056], ["O", 0.9446, 0.8921, 0.8126], ["O", 0.5633, 0.3158, 0.7153], ["La", 0.5136, 0.1158, 0.601], ["O", 0.9175, 0.5338, 0.8947], ["O", 0.0063, 0.7321, 0.9534], ["O", 0.1908, 0.1196, 0.8054], ["O", 0.1023, 0.1856, 0.6431], ["La", 0.1162, 0.5404, 0.7217], ["O", 0.5594, 0.6418, 0.7514], ["O", 0.1503, 0.8297, 0.8869], ["La", 0.1122, 0.6151, 0.9031], ["O", 0.0235, 0.337, 0.8422], ["O", 0.7835, 0.6869, 0.5825], ["La", 0.7909, 0.8815, 0.6169], ["O", 0.3821, 0.3751, 0.9904], ["O", 0.6985, 0.5082, 0.9562], ["O", 0.3357, 0.8967, 0.7579], ["La", 0.5285, 0.3308, 0.5095], ["O", 0.7954, 0.7818, 0.47], ["La", 0.9055, 0.5195, 0.8187], ["O", 0.5871, 0.5877, 0.88], ["O", 0.2802, 0.2916, 0.4707], ["La", 0.3424, 0.7164, 0.6154], ["O", 0.8745, 0.8848, 0.9879], ["La", 0.9011, 0.2378, 0.619], ["Si", 0.8028, 0.8496, 0.8258], ["La", 0.7489, 0.123, 0.7115], ["O", 0.7319, 0.899, 0.6929], ["O", 0.5858, 0.1442, 0.5341], ["O", 0.283, 0.1618, 0.5763], ["La", 0.6549, 0.7138, 0.5249], ["O", 0.7492, 0.9113, 0.869], ["O", 0.2566, 0.5361, 0.9528], ["La", 0.1414, 0.16, 0.7132], ["O", 0.8569, 0.4324, 0.5966], ["O", 0.7415, 0.2823, 0.8633], ["O", 0.1854, 0.976, 0.5288], ["La", 0.6334, 0.4941, 0.6057], ["O", 0.5263, 0.7275, 0.9515], ["O", 0.4364, 0.5042, 0.4695], ["O", 0.5325, 0.2455, 0.9485], ["O", 0.349, 0.2287, 0.7486], ["La", 0.48, 0.5874, 0.8171], ["O", 0.6513, 0.5499, 0.6747], ["La", 0.9735, 0.1279, 0.809], ["O", 0.6237, 0.6376, 0.4412], ["Si", 0.4578, 0.2084, 0.7135], ["O", 0.9618, 0.0025, 0.4734], ["O", 0.4186, 0.5242, 0.6338], ["O", 0.4847, 0.9392, 0.4646], ["O", 0.674, 0.9115, 0.5534], ["O", 0.9459, 0.7688, 0.6571], ["La", 0.638, 0.0967, 0.8926], ["O", 0.5258, 0.0773, 0.7266], ["La", 0.5652, 0.8411, 0.732], ["O", 0.214, 0.9522, 0.6856], ["La", 0.7757, 0.0666, 0.5172], ["O", 0.8758, 0.3659, 0.9856], ["O", 0.6659, 0.4855, 0.5304], ["La", 0.224, 0.3608, 0.8088], ["O", 0.0919, 0.3453, 0.7503], ["La", 0.1693, 0.7999, 0.8126], ["O", 0.3764, 0.8678, 0.9889], ["O", 0.1741, 0.3918, 0.5522], ["La", 0.4761, 0.4603, 0.9208], ["La", 0.4493, 0.5205, 0.7053], ["O", 0.1267, 0.6159, 0.431], ["O", 0.3612, 0.7579, 0.8417], ["La", 0.1374, 0.1877, 0.521], ["La", 0.0228, 0.9755, 0.9263], ["O", 0.8414, 0.2988, 0.687], ["O", 0.2252, 0.002, 0.9517], ["O", 0.5589, 0.2067, 0.8207], ["O", 0.3921, 0.2094, 0.6676], ["Si", 0.2633, 0.8444, 0.7162], ["O", 0.362, 0.7512, 0.693], ["O", 0.7245, 0.0435, 0.9568], ["O", 0.9477, 0.9636, 0.5739], ["O", 0.7183, 0.8759, 0.7841], ["O", 0.1468, 0.5119, 0.6519], ["La", 0.8739, 0.4283, 0.5212], ["La", 0.3988, 0.0706, 0.8014], ["O", 0.1579, 0.7669, 0.585], ["O", 0.8058, 0.7026, 0.8375], ["O", 0.9458, 0.1058, 0.8807], ["O", 0.4536, 0.0128, 0.8729], ["La", 0.2067, 0.5265, 0.5012], ["La", 0.0306, 0.8291, 0.5207], ["O", 0.0209, 0.4315, 0.4644], ["O", 0.673, 0.4322, 0.8007], ["O", 0.1283, 0.1372, 0.4391]]}, "definitions": "The barrier for holes is the channel's valence edge less the insulator's, and that for electrons is the insulator's conduction edge less the channel's. By our own rule, the glass's valence edge passes over one filled level for every 20 anions, which in oxides usually puts it 0.2 to 0.7 eV under the highest, and with nitrogen can put it further. Its conduction edge passes over up to as many empty levels that are spread over fewer than ten atoms.", "run_times": ["r²SCAN and HSE06 on the channel's crystal in our DFT code (8 atoms): 26 s on 16 vCPUs (Intel Xeon).", "melt, quench and vibrations of the glass with PET-MAD, 6 runs (97 atoms): 786 to 857 s each on 4 vCPUs (Intel Xeon).", "r²SCAN relaxation of the glass in our DFT code, 6 runs (97 atoms): 129 to 767 s each on 16 vCPUs (AMD EPYC, Intel Xeon).", "levels of the glass in our DFT code, once with HSE06 and twice with dielectric-dependent PBE0, 6 runs (97 atoms): 252 to 488 s each on 16 vCPUs (AMD EPYC, Intel Xeon).", "melt and quench of the insulator on the channel with PET-MAD, 10 runs (206 atoms): 1,014 to 1,780 s each on 16 vCPUs (AMD EPYC).", "r²SCAN relaxation of the stack in our DFT code, 10 runs (206 atoms): 138 to 245 s each on 16 vCPUs (AMD EPYC, Intel Xeon)."]}